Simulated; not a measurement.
{"material": "NiCo2S4", "space_group": "Fd-3m (227)", "method": "Plane-wave PAW DFT in our DFT code, on a perfect, fully ordered crystal, which may really be disordered, or stable only at another pressure or temperature. The main method, r²SCAN, relaxed it at 0 K within its space group, and searched its primitive cell for a lower electronic or magnetic state. Its Fermi surface is in r²SCAN, PBEsol, LAK (the meta-GGA of Lebeda, Aschebrock and Kümmel) and HSE06, all from that structure and any moments, with no further search. Spin–orbit coupling is left out unless it's named. The interpolated bands were cut into sheets at a row of energies, for a thermal mean at 295 K, and Chambers's formula was summed over the electrons' semiclassical orbits on them, without magnetic breakdown. Except in any section on phonons, the scattering isn't calculated. Every state is assumed to have either the same mean free path λ or the same relaxation time, whose size then cancels from the weak-field Hall coefficient. In r²SCAN, LAK and HSE06 the sheets are the program's coarser ones, since the run with the usual ones failed. The Hall tensors for assumed scattering in r²SCAN, LAK and HSE06, at 295 K, and any bands' parts of them, come instead from further runs, in which our own code summed the weak-field limit of Chambers's formula over the sheets' triangles, with no orbits. Those sheets were cut at the usual accuracy, though in LAK and HSE06 without the program's optional refinement.", "definitions": "The Hall tensor R is that of E = (R B) × J, and is negative for electrons. Its mean is a third of its trace. The Hall density is 1/|eR|, from that mean, and counts the carriers only for a single round pocket. ρλ is the resistivity times an equal path, and its mean is that of the mean conductivity. The Hall mobility is the size of the mean R over the mean resistivity, so in an anisotropic metal it mixes directions. It's left out where the anisotropy is extreme, or puts it above the mobility for every choice of axes. The ballistic conductance is per area of the named plane. x lies along a, y in the plane of a and b, and z at right angles to both.", "tests": "Our tests, as shares of a Hall tensor's largest component (or of 0.5e-10 m³/C, if that is more), for assumed scattering: in the main method, finer meshes and sheets moved about 4,000 metals' tensors at 0 K by a median 0.3%, about one in 100 by over 10%, and the worst by 56%. Our own sum over the triangles stands in for the orbits where the usual sheets failed, where ρλ differs over tenfold between directions, or where the tensors at 0 and 295 K lie very far apart. In PBEsol, VASP with BoltzTraP2 repeated 131 cells of up to 8 atoms within a median 2.5% for equal paths and 5% for equal times, though a tenth were over about 20% off, and the worst 73%. The finer settings moved the mean transverse magnetoresistance at 100 T nm by a median 0.3% of itself and up to 20%, where it's over 0.001%. HSE06's k-mesh is twice as coarse as the others', and neither it nor the phonons' meshes were tested.", "lab_check": "Our Hall coefficients missed their lab check, which was fixed beforehand for equal paths. In 15 nonmagnetic compounds at room temperature, two of them silicides and none an aluminide, the main method's differed from the measured ones by a median 59%, with one sign wrong, and 5 of 14 elements' signs were wrong too. For equal times the compounds' differed by 57%, with no sign wrong. With the phonons' own scattering they differed by 39%, with no sign wrong, in the 14 that gave a value. Most of the measurements are of films or were read off figures, and three doubtful ones were left out. Other studies of three of our worst misses, which we looked for only afterwards, differ from those used by up to tenfold and lie nearer to ours, so these figures may overstate our errors up to twofold.", "doubts": ["Some of these results are doubtful; see the notes after them."], "with_the_phonons'_scattering": "Its phonons weren't calculated, so its stability is unchecked too.", "Hall_coefficient_at_295_K_for_assumed_scattering_1e-10_m3_C": {"r²SCAN": {"equal_mean_free_paths": -4.59, "equal_relaxation_times": -0.815}, "PBEsol": {"equal_mean_free_paths": -6.25, "equal_relaxation_times": -0.977}, "LAK": {"equal_mean_free_paths": -4.54, "equal_relaxation_times": -1.92}, "HSE06": {"equal_mean_free_paths": -3.06, "equal_relaxation_times": 0.878}}, "its_mean_for_equal_paths": {"sign": "All 4 methods with a value have it negative, though they share that assumption.", "range_across_methods_1e-10_m3_C": 3.19, "as_percent_of_their_mean_size": 69.0, "equal_times_give_the_opposite_sign_in": ["HSE06"]}, "from_that_mean": {"r²SCAN": {"sign": "as of electrons", "Hall_density_1e22_per_cm3": 1.36, "Hall_density_per_atom": 0.195, "Hall_mobility_for_each_nm_of_path_cm2_V_s": 2.07}, "PBEsol": {"sign": "as of electrons", "Hall_density_1e22_per_cm3": 0.999, "Hall_density_per_atom": 0.144, "Hall_mobility_for_each_nm_of_path_cm2_V_s": 2.53}, "LAK": {"sign": "as of electrons", "Hall_density_1e22_per_cm3": 1.37, "Hall_density_per_atom": 0.197, "Hall_mobility_for_each_nm_of_path_cm2_V_s": 2.23}}, "by_band_in_r²SCAN_for_equal_paths": {"about": "The bands near the Fermi level, upwards in energy, but for those with next to no part. Two that a screw axis sticks together on a face of the zone count as one.", "bands": [{"percent_of_the_conductivity": 0.0, "part_of_the_mean_Hall_coefficient_1e-10_m3_C": 0.02}, {"percent_of_the_conductivity": 30.5, "part_of_the_mean_Hall_coefficient_1e-10_m3_C": 2.61}, {"percent_of_the_conductivity": 63.8, "part_of_the_mean_Hall_coefficient_1e-10_m3_C": -4.48}, {"percent_of_the_conductivity": 5.7, "part_of_the_mean_Hall_coefficient_1e-10_m3_C": -2.74}]}, "magnetoresistance": {"about": "The rise of the resistivity in a field, in % and to no finer than 0.001, for equal paths. It depends only on the field times the path. A mean is over fields and currents along x, y and z. These values have no lab check.", "transverse_mean": {"r²SCAN": {"100 T nm": 2.4, "1000 T nm": 46.0}, "PBEsol": {"100 T nm": 2.2, "1000 T nm": 53.0}, "LAK": {"100 T nm": 2.5, "1000 T nm": 41.0}, "HSE06": {"100 T nm": 1.9, "1000 T nm": 39.0}}, "longitudinal_mean": {"r²SCAN": {"100 T nm": 0.72, "1000 T nm": 10.0}, "PBEsol": {"100 T nm": 0.7, "1000 T nm": 10.0}, "LAK": {"100 T nm": 0.68, "1000 T nm": 9.5}, "HSE06": {"100 T nm": 0.86, "1000 T nm": 15.0}}}, "Fermi_surface": {"r²SCAN": {"rho_lambda_1e-16_ohm_m2": 22.2, "mean_speed_1e5_m_s": 3.34, "ballistic_conductance_1e15_S_m2": {"(001)": 0.305, "(110)": 0.34, "(111)": 0.359}}, "PBEsol": {"rho_lambda_1e-16_ohm_m2": 24.7, "mean_speed_1e5_m_s": 2.96, "ballistic_conductance_1e15_S_m2": {"(001)": 0.277, "(110)": 0.304, "(111)": 0.321}}, "LAK": {"rho_lambda_1e-16_ohm_m2": 20.3, "mean_speed_1e5_m_s": 3.43, "ballistic_conductance_1e15_S_m2": {"(001)": 0.332, "(110)": 0.37, "(111)": 0.392}}, "HSE06": {"rho_lambda_1e-16_ohm_m2": 19.9, "mean_speed_1e5_m_s": 4.56, "ballistic_conductance_1e15_S_m2": {"(001)": 0.349, "(110)": 0.379, "(111)": 0.393}}}, "at_0_K": {"Hall_coefficient_1e-10_m3_C": {"r²SCAN": {"equal_mean_free_paths": -2.67, "equal_relaxation_times": -1.06}}, "largest_change_of_a_component_with_finer_meshes_and_sheets_in_r²SCAN": {"equal_mean_free_paths": {"1e-10_m3_C": 0.009, "percent_of_the_largest_component": 0.4}, "equal_relaxation_times": {"1e-10_m3_C": 0.001, "percent_of_the_largest_component": 0.1}}}, "copper_calculated_likewise": {"Hall_coefficient_at_295_K_1e-10_m3_C": {"with_the_phonons'_scattering": {"r²SCAN": -0.399, "PBEsol": -0.389, "RPBE": -0.477}, "equal_mean_free_paths": {"r²SCAN": -0.357, "PBEsol": -0.358, "LAK": -0.35, "HSE06": -0.375}, "equal_relaxation_times": {"r²SCAN": -0.452, "PBEsol": -0.453, "LAK": -0.444, "HSE06": -0.472}}, "transverse_magnetoresistance_at_100_T_nm_percent": {"r²SCAN": 0.027, "PBEsol": 0.027, "LAK": 0.027, "HSE06": 0.028}}, "structure_in_r²SCAN": {"conventional_cell": {"lengths_A": [9.3008, 9.3008, 9.3008], "angles_deg": [90.0, 90.0, 90.0]}, "primitive_vectors_A": [[0.0, 4.6504, 4.6504], [4.6504, 0.0, 4.6504], [4.6504, 4.6504, 0.0]], "fractional_sites": [["Ni", 0.75, 0.75, 0.75], ["Ni", 0.5, 0.5, 0.5], ["Co", 0.125, 0.125, 0.125], ["Co", 0.125, 0.125, 0.625], ["Co", 0.125, 0.625, 0.125], ["Co", 0.625, 0.125, 0.125], ["S", 0.884, 0.884, 0.884], ["S", 0.884, 0.884, 0.348], ["S", 0.884, 0.348, 0.884], ["S", 0.348, 0.884, 0.884], ["S", 0.366, 0.366, 0.902], ["S", 0.366, 0.366, 0.366], ["S", 0.366, 0.902, 0.366], ["S", 0.902, 0.366, 0.366]]}, "notes_on_the_results": {"doubts": ["In HSE06 the program warned of a possible lower state, with a gap or unpaired spins, though true metals can get that warning too. None was searched for."]}, "run_times": ["r²SCAN relaxation of the crystal, with a search for lower electronic states, in our DFT code (14 atoms): 220 s on 32 vCPUs (Intel Xeon).", "r²SCAN Fermi sheets at 295 K, with their orbits in a magnetic field, in our DFT code, in which at least one calculation stopped for want of memory: 56 s on 16 vCPUs (Intel Xeon).", "r²SCAN Fermi sheets at 295 K, with their orbits in a magnetic field, in our DFT code (14 atoms): 52 s on 16 vCPUs (AMD EPYC).", "r²SCAN Fermi sheets at 0 K, with their orbits in a magnetic field, in our DFT code, 2 runs (14 atoms): 18 to 29 s each on 16 vCPUs (AMD EPYC).", "PBEsol Fermi sheets at 295 K, with their orbits in a magnetic field, in our DFT code (14 atoms): 153 s on 16 vCPUs (AMD EPYC).", "LAK Fermi sheets at 295 K, with their orbits in a magnetic field, in our DFT code, in which at least one calculation stopped for want of memory: 41 s on 16 vCPUs (Intel Xeon).", "LAK Fermi sheets at 295 K, with their orbits in a magnetic field, in our DFT code (14 atoms): 47 s on 16 vCPUs (AMD EPYC).", "HSE06 Fermi sheets at 295 K, with their orbits in a magnetic field, in our DFT code, in which at least one calculation stopped for want of memory: 154 s on 16 vCPUs (AMD EPYC).", "HSE06 Fermi sheets at 295 K, with their orbits in a magnetic field, in our DFT code (14 atoms): 57 s on 16 vCPUs (Intel Xeon).", "r²SCAN Fermi sheets at 295 K, for the sum over their triangles, in our DFT code (14 atoms): 75 s on 16 vCPUs (AMD EPYC).", "LAK Fermi sheets at 295 K, for the sum over their triangles, in our DFT code (14 atoms): 62 s on 16 vCPUs (Intel Xeon).", "HSE06 Fermi sheets at 295 K, for the sum over their triangles, in our DFT code (14 atoms): 112 s on 16 vCPUs (Intel Xeon)."]}